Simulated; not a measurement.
{"formula": "Ca2V3O8", "space_group": "P6_3", "property": "phonon spectrum", "method": {"name": "harmonic phonons by finite displacements in r²SCAN+U", "program": "The DFT code for the forces and phonopy 4.13 for the interpolation, with our own scripts for the force constants and sums", "known_error": "In our tests of r²SCAN on magnetic insulators, mostly with a U, the highest optical frequency at Γ, without any longitudinal shift, was typically 1% from the measured one and at worst 35% (17 crystals), and the entropy, which lacks the spins' part, up to 22% too low (4)."}, "notes": ["The force constants are from frozen waves at 8 distinct wavevectors, on a superlattice that is at least 11 Å across.", "Its magnetic state has less symmetry than its space group, as has any distortion that comes with it, which can split modes, and where it makes two kinds of one named point, the softer is listed.", "The LO–TO splitting is from Born charges and ε∞ found by perturbation theory with PBEsol+U, on the crystal as relaxed in PBEsol+U, with a U of 2.4 eV on V, so the longitudinal modes and the highest frequency are less sure than the rest.", "The sums over the modes are given whether or not the crystal survives to each temperature, and leave out anharmonicity, thermal expansion and the spins' part.", "An instability between the calculated wavevectors could be missed, as could a weak one to a uniform strain.", "The Debye temperature is that of a Debye spectrum with the same mean frequency, and can lie far from the usual one, which rests on the sound waves.", "The dispersion's lines are in the reciprocal axes of the conventional cell, and run from Γ up to the wave that doubles the primitive cell. A point with * is interpolated, which is least sure for the lowest branches, and can make a real mode imaginary. At ζ = 0 the longitudinal modes have their shift for that direction. The moments make some equivalent directions unlike. Each line is only one of those, and its indices don't say which.", "The remaining notes are on the crystal's structure and ground state.", "r²SCAN+U can choose the wrong magnetic order, or give one to a crystal that really has none.", "A U can give moments to a compound with one d electron that really has none, as it does the metal SrVO₃, and VO₂, whose ions really pair."], "caution": "The crystal's structure or ground state is in some doubt; see the notes after the results.", "structure": {"cell": {"a": 5.962, "c": 10.506}, "sites": [["Ca", "2b", "1/3", "2/3", 0], ["Ca", "2b", "1/3", "2/3", 0.4158], ["V", "6c", 0.1484, 0.3265, 0.6904], ["O", "2a", 0, 0, 0.091], ["O", "2b", "1/3", "2/3", 0.7876], ["O", "6c", 0.0429, 0.5347, 0.589], ["O", "6c", 0.137, 0.8284, 0.2832]], "relaxed_in": "r²SCAN+U (U = 1 eV on V)", "starting_structure": "a calculated one from the Alexandria database"}, "values": {"has_imaginary_modes": false, "highest_frequency_cm-1": 765, "optical_frequencies_at_gamma_cm-1": [56, 57, 94, 108, 115, 116, 120, 122, 150, 155, 156, 162, 165, 175, 182, 197, 202, 205, 214, 214, 221, 245, 246, 257, 275, 283, 284, 286, 287, 288, 297, 298, 304, 314, 316, 343, 350, 351, 362, 370, 370, 374, 374, 415, 420, 420, 425, 434, 442, 450, 451, 452, 452, 480, 487, 500, 500, 504, 504, 534, 550, 551, 572, 573, 573, 574, 574, 650, 699, 700, 701, 701, 702, 715, 763], "frequencies_at_zone_boundary_cm-1": {"A": [35, 35, 36, 36, 95, 95, 111, 111, 114, 114, 123, 123, 150, 150, 159, 159, 198, 198, 201, 201, 207, 207, 216, 216, 235, 235, 281, 281, 282, 282, 290, 290, 306, 306, 309, 309, 312, 312, 347, 347, 357, 357, 370, 370, 375, 375, 417, 417, 423, 423, 445, 445, 450, 450, 452, 452, 487, 487, 499, 499, 505, 505, 540, 540, 573, 573, 574, 574, 582, 582, 697, 697, 699, 699, 702, 702, 764, 764], "M": [66, 91, 93, 97, 106, 109, 113, 134, 146, 146, 162, 168, 176, 178, 187, 189, 197, 199, 218, 219, 226, 234, 242, 243, 254, 254, 262, 275, 280, 285, 286, 290, 305, 310, 314, 316, 320, 333, 356, 356, 362, 365, 372, 376, 392, 394, 400, 405, 424, 425, 437, 437, 443, 444, 460, 467, 484, 494, 516, 517, 527, 536, 538, 539, 552, 574, 591, 608, 616, 621, 630, 646, 674, 685, 726, 728, 754, 756], "L": [78, 78, 84, 84, 109, 109, 126, 126, 148, 148, 169, 169, 179, 179, 187, 187, 199, 199, 221, 221, 233, 233, 240, 240, 249, 249, 265, 265, 278, 278, 293, 293, 306, 306, 314, 314, 330, 330, 358, 358, 363, 363, 375, 375, 392, 392, 403, 403, 424, 424, 437, 437, 444, 444, 463, 463, 490, 490, 517, 517, 531, 531, 537, 537, 564, 564, 598, 598, 621, 621, 638, 638, 680, 680, 728, 728, 754, 754]}, "dispersion_cm-1": {"(ζ, 0, 0)": {"ζ = 0": [0, 0, 0, 56, 57, 94, 108, 116, 120, 122, 138, 155, 156, 162, 164, 165, 175, 182, 197, 202, 214, 214, 221, 222, 246, 257, 265, 275, 284, 285, 287, 288, 294, 298, 304, 314, 316, 343, 350, 351, 362, 369, 370, 374, 374, 403, 417, 420, 425, 434, 442, 447, 450, 451, 452, 477, 481, 487, 500, 500, 504, 534, 550, 551, 553, 573, 573, 573, 574, 628, 650, 699, 700, 701, 702, 715, 757, 763], "ζ = 1/4*": [41, 46, 83, 102, 110, 116, 119, 125, 129, 140, 146, 155, 156, 170, 175, 187, 189, 198, 199, 206, 214, 222, 228, 235, 240, 248, 255, 263, 275, 284, 287, 297, 310, 316, 320, 327, 333, 337, 353, 357, 361, 366, 374, 374, 387, 399, 403, 408, 425, 432, 437, 441, 445, 448, 450, 470, 482, 485, 509, 514, 519, 529, 542, 543, 559, 566, 582, 586, 596, 629, 646, 664, 686, 696, 724, 725, 752, 757], "ζ = 1/2": [66, 92, 93, 96, 107, 108, 112, 133, 146, 150, 163, 167, 177, 177, 187, 192, 194, 200, 216, 219, 227, 234, 240, 242, 253, 255, 263, 278, 280, 286, 289, 292, 305, 311, 314, 317, 320, 334, 356, 357, 363, 364, 372, 376, 389, 390, 397, 404, 425, 427, 438, 439, 443, 444, 459, 467, 483, 494, 515, 516, 530, 535, 536, 540, 553, 574, 591, 609, 616, 621, 629, 646, 673, 685, 728, 729, 755, 755]}, "(ζ, ζ, 0)": {"ζ = 0": [0, 0, 0, 56, 57, 94, 108, 115, 120, 122, 138, 154, 155, 162, 165, 165, 175, 182, 197, 203, 214, 214, 221, 222, 246, 257, 265, 275, 284, 285, 287, 288, 293, 298, 304, 314, 316, 343, 350, 351, 362, 369, 370, 374, 374, 403, 419, 420, 425, 434, 441, 447, 450, 451, 452, 476, 480, 487, 500, 500, 504, 534, 550, 551, 553, 572, 573, 574, 574, 628, 650, 699, 700, 701, 702, 715, 757, 763], "ζ = 1/3*": [88, 98, 99, 115, 134, 136, 143, 145, 146, 151, 170, 172, 176, 177, 180, 192, 192, 198, 199, 208, 228, 229, 240, 241, 241, 250, 269, 283, 287, 287, 293, 293, 317, 318, 319, 325, 333, 334, 355, 355, 356, 359, 361, 368, 395, 396, 406, 407, 408, 409, 424, 429, 447, 447, 465, 466, 487, 487, 500, 510, 535, 535, 538, 543, 576, 577, 600, 609, 610, 624, 633, 633, 670, 679, 729, 731, 753, 755], "ζ = 1/2": [66, 91, 93, 97, 106, 109, 113, 134, 146, 146, 162, 168, 176, 178, 187, 189, 197, 199, 218, 219, 226, 234, 242, 243, 254, 254, 262, 275, 280, 285, 286, 290, 305, 310, 314, 316, 320, 333, 356, 356, 362, 365, 372, 376, 392, 394, 400, 405, 424, 425, 437, 437, 443, 444, 460, 467, 484, 494, 516, 517, 527, 536, 538, 539, 552, 574, 591, 608, 616, 621, 630, 646, 674, 685, 726, 728, 754, 756]}, "(0, 0, ζ)": {"ζ = 0": [0, 0, 0, 56, 57, 96, 108, 115, 116, 120, 122, 150, 155, 156, 162, 165, 175, 182, 198, 202, 205, 214, 214, 221, 245, 246, 275, 283, 285, 286, 287, 288, 292, 297, 298, 314, 316, 325, 343, 350, 353, 362, 370, 370, 374, 374, 415, 420, 421, 425, 442, 449, 451, 452, 452, 452, 480, 492, 500, 500, 504, 504, 534, 550, 572, 573, 573, 574, 574, 585, 692, 699, 700, 701, 701, 702, 756, 763], "ζ = 1/4*": [17, 18, 49, 51, 54, 99, 105, 114, 115, 119, 126, 142, 149, 156, 158, 162, 185, 190, 201, 202, 204, 212, 215, 221, 232, 247, 276, 279, 285, 289, 289, 289, 296, 300, 302, 312, 314, 322, 344, 351, 353, 361, 369, 372, 373, 375, 416, 420, 421, 425, 443, 448, 450, 451, 452, 452, 482, 491, 498, 501, 503, 506, 536, 546, 573, 573, 573, 574, 577, 585, 694, 699, 700, 700, 701, 702, 759, 764], "ζ = 1/2": [35, 35, 36, 36, 95, 95, 111, 111, 114, 114, 123, 123, 150, 150, 159, 159, 198, 198, 201, 201, 207, 207, 216, 216, 235, 235, 281, 281, 282, 282, 290, 290, 306, 306, 309, 309, 312, 312, 347, 347, 357, 357, 370, 370, 375, 375, 417, 417, 423, 423, 445, 445, 450, 450, 452, 452, 487, 487, 499, 499, 505, 505, 540, 540, 573, 573, 574, 574, 582, 582, 697, 697, 699, 699, 702, 702, 764, 764]}}, "density_of_states": {"bin_width_cm-1": 40, "percent_of_modes": [0, 2, 5, 7, 8, 8, 6, 8, 7, 7, 7, 6, 5, 5, 5, 3, 2, 2, 5, 0]}, "mean_frequency_cm-1": 366, "mean_frequency_by_element_cm-1": {"Ca": 235, "V": 278, "O": 431}, "debye_temperature_of_the_mean_frequency_K": 702, "widest_gap_cm-1": 21, "branch_groups": [{"branches": 76, "range_cm-1": [0, 731], "kinetic_energy_percent": {"O": 61, "V": 23, "Ca": 16}}, {"branches": 2, "range_cm-1": [752, 765], "kinetic_energy_percent": {"O": 80, "V": 19}}], "zero_point_energy_meV_per_atom": 68.0, "vibrational_free_energy_meV_per_atom": {"50 K": 68, "100 K": 67, "200 K": 59, "298 K": 44, "600 K": -38, "1000 K": -202}, "vibrational_entropy_J_per_K_mol_atoms": {"50 K": 0.9, "100 K": 3.9, "200 K": 11.3, "298 K": 18.1, "600 K": 33.0, "1000 K": 45.2}, "isochoric_heat_capacity_J_per_K_mol_atoms": {"50 K": 2.2, "100 K": 7.0, "200 K": 14.8, "298 K": 18.9, "600 K": 23.1, "1000 K": 24.2}, "isochoric_specific_heat_at_298_K_J_per_g_K": 0.682, "mean_on_site_force_constant_N_per_m": {"Ca": 160, "V": 323, "O": 203}, "rms_displacement_along_one_axis_at_298_K_Å": {"Ca": 0.088, "V": 0.082, "O": 0.089}, "rms_displacement_along_one_axis_at_0_K_Å": {"Ca": 0.048, "V": 0.042, "O": 0.056}, "rms_displacement_by_axis_at_298_K_Å": {"Ca": {"c": 0.083, "perpendicular to c": 0.09}, "V": {"c": 0.089, "perpendicular to c": 0.078}, "O": {"c": 0.093, "perpendicular to c": 0.086}}}, "ground_state": {"method": "r²SCAN+U", "program": "dft", "energy_above_hull_meV_per_atom": 129, "magnetic_order": "antiferromagnetic"}, "notes_on_the_results": {"notes": ["The optical frequencies at Γ are without the shift of the longitudinal modes, which takes none above the highest.", "The zone's boundary is listed only where a wave doubles the cell. The softest mode there has 53% of its kinetic energy on V, 30% on O and 17% on Ca, and moves the atoms mostly perpendicular to c. V moves furthest.", "The forces are those of its calculated antiferromagnetic order at 0 K.", "The remaining notes are on the crystal's structure and ground state.", "Another structure of this formula, one from the Materials Project in space group C2/m, lies 106 meV per atom below the crystal."]}, "run_times": {"this_property": ["r²SCAN+U single point, 354 runs (spin-polarised): from 78 s (52 atoms, 48 k-points) to 6.6 min (104 atoms, 24 k-points) on 16 vCPUs (AMD EPYC), summing to 22 h.", "PBEsol+U single point, 3 runs (52 atoms, spin-polarised): from 22 s (16 k-points) to 56 s (60 k-points) on 16 vCPUs (AMD EPYC), summing to 1.7 min.", "PBEsol+U search for the lowest filling of the orbitals (52 atoms, 4 k-points, spin-polarised, light settings): 3.8 min on 4 vCPUs (AMD EPYC).", "PBEsol+U relaxation (52 atoms, 16 k-points, spin-polarised, 7 steps): 58 s on 16 vCPUs (AMD EPYC).", "PBEsol+U single point with band energies, 2 runs (52 atoms, 60 k-points, spin-polarised): 89 s (bands at 20 k-points) and 3.0 min (bands at 69 k-points) on 16 vCPUs (AMD EPYC).", "PBEsol+U DFPT permittivity and Born charges with their ground state (52 atoms, 45 k-points, further k-points of its own for the field's response, spin-polarised): 10 min on 16 vCPUs (AMD EPYC).", "phonopy, phonon spectrum and thermal properties from given force constants (26 atoms): 9 s on 4 vCPUs (AMD EPYC).", "phonopy, phonon density of states from given force constants (26 atoms): 4 s on 4 vCPUs (AMD EPYC).", "phonopy, phonon dispersion from given force constants (26 atoms): 2 s on 4 vCPUs (AMD EPYC).", "Together these used 355 vCPU-hours."]}}